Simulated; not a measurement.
{"formula": "La3CoPd", "space_group": "P2_1/c", "property": "electric field gradients and quadrupole couplings", "method": {"name": "r²SCAN", "program": "our DFT code", "known_error": "In our tests on 74 crystals, 83 quadrupole couplings of various elements lay typically 10% from the measured ones, and within 25% four times in five, though small ones can be far off."}, "notes": ["The gradients are for atoms at rest. Vzz is the tensor's principal value of largest size. A coupling is the size of eQVzz/h, for the isotope's tabulated quadrupole moment Q (Stone, IAEA, INDC(NDS)-0833, 2021). A site's number counts its element's sites in the structure's order.", "The gradient at Pd is what is left of large parts that cancel. In our repeats of gradients over 0.3 × 10²¹ V/m² that passed our other checks, our DFT code's and VASP's sizes differed by over a quarter at 3 of 36 sites of Pd and 12 of 55 of Pt.", "At La1, La2, La3 and Pd, a coarser mesh of k-points may change the gradient by up to a quarter, or by 0.04 × 10²¹ V/m² where it is small.", "The remaining notes are on the crystal's structure and ground state.", "r²SCAN puts the magnetic metals Cr, Fe and Co too low in energy beside many of their compounds, so one that has been made can seem unstable, most of all where that element is among its competing phases."], "caution": "Some of these results are doubtful; see the notes after them.", "values": {"sites": {"La1": {"Vzz_1e21_V_per_m2": -7.89, "asymmetry": 0.81, "isotope": "139La", "quadrupole_coupling_size_MHz": 39.3, "highest_NQR_line_MHz": 7.83}, "La2": {"Vzz_1e21_V_per_m2": -5.73, "asymmetry": 0.46, "isotope": "139La", "quadrupole_coupling_size_MHz": 28.5, "highest_NQR_line_MHz": 5.98}, "La3": {"Vzz_1e21_V_per_m2": 12.6, "asymmetry": 0.11, "isotope": "139La", "quadrupole_coupling_size_MHz": 62.9, "highest_NQR_line_MHz": 13.5}, "Co": {"Vzz_1e21_V_per_m2": 7.41, "asymmetry": 0.93, "Vzz_axis": "at 14° to its shortest bond (to La)", "isotope": "59Co", "quadrupole_coupling_size_MHz": 75.3, "highest_NQR_line_MHz": 14.6}, "Pd": {"Vzz_1e21_V_per_m2": -10.5, "asymmetry": 0.94, "isotope": "105Pd", "quadrupole_coupling_size_MHz": 167, "highest_NQR_line_MHz": 44.6}}}, "structure": {"cell": {"a": 7.354, "b": 7.181, "c": 11.466, "beta": 119.22}, "sites": [["La", "4e", 0.0994, 0.188, 0.2472], ["La", "4e", 0.2917, 0.5205, 0.0763], ["La", "4e", 0.3237, 0.4908, 0.5532], ["Co", "4e", -0.0084, 0.6938, 0.5462], ["Pd", "4e", 0.3204, 0.7015, 0.8132]], "relaxed_in": "r²SCAN", "starting_structure": "a calculated one from the Alexandria database"}, "ground_state": {"method": "r²SCAN", "program": "our DFT code", "energy_above_hull_meV_per_atom": 74, "magnetic_order": "none"}, "notes_on_the_results": {"notes": ["By Löwdin's projections, Co's d orbitals hold 7.98 electrons, and dxy + dx²−y² − (dxz + dyz)/2 − dz² is +0.04, with z along the axis of Vzz. These counts move charge from anions to cations, so they compare only between sites with like neighbours, and to about 0.03 electron. A positive imbalance makes Vzz more positive, but uneven p orbitals, which aren't counted, often outweigh it.", "Where the asymmetry is near 1, Vzz's sign and axis say little."]}, "run_times": {"this_property": ["Our DFT code, r²SCAN single point with electric field gradients, 2 runs (20 atoms): 35 s (168 k-points) and 96 s (350 k-points) on 16 vCPUs (Intel Xeon).", "Our DFT code, r²SCAN single point (20 atoms, 168 k-points): 37 s on 16 vCPUs (AMD EPYC).", "Together these used 45 vCPU-minutes."]}}